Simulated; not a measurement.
{"property": "hyperfine couplings of a paramagnetic defect, as ESR and ENDOR would see them", "host": "α-quartz SiO₂", "formula": "SiO2", "defect": "Mg on a site of Si next to N on a site of O", "symbol": "Mg_Si–N_O", "charge": 1, "spin_S": "1", "method": "Every coupling is calculated by DFT, and not measured, in the plane-wave PAW program VASP 6.6.1 (a patched build), with the tensors as in Szász, Hornos, Marsman and Gali (Phys. Rev. B 88, 075202). Each is under its method's name: the screened hybrid HSE06; DD-PBE0, an unscreened hybrid with a share of 1/ε∞ = 0.417 of exact exchange (with ε∞ from r²SCAN in our DFT code); the meta-GGA r²SCAN; or the GGA PBEsol. With less exact exchange a trapped carrier tends to spread further. The cell has 144 sites, on r²SCAN's lattice from our DFT code, with the Γ point alone, a cutoff of 405 eV and the PAW files Mg_pv, N, O and Si_GW. The starting structure and the spin came from an earlier search over sites, shapes and spins, in r²SCAN and HSE06 in our DFT code. HSE06 relaxed it at that spin, aiming at forces under 0.05 eV/Å. Each method was then made self-consistent at that one structure and spin, from HSE06's orbitals. The contact term includes VASP's perturbative term for the core's polarisation at N and O, which VASP finds with a GGA's potential in every method. It leaves out the frozen core's polarisation at Mg and Si. The calculation is scalar-relativistic, with no spin–orbit coupling, and so has no g shift and no orbital term. It has no vibrations either. Nuclear spins, moments and abundances are from EasySpin's table, after Stone (IAEA INDC(NDS)-0658 and 0650).", "lab_check": "For nuclei other than transition-metal guests' own, the method passed its check against 73 measured couplings of 45 centres: HSE06's median error in a coupling's size was 7%, with 65 within 30%. DD-PBE0's was 7%, r²SCAN's 10% and PBEsol's 19%. HSE06's median error in 16 measured quadrupole couplings' sizes was 8%, and 58 of 71 centres had the point group of their source's model. Signs weren't checked, and many of the measured values were read from abstracts or from others' tables. Another 8 measured centres have no finished calculation.", "known_error": "In tests in HSE06 on a few centres, the largest coupling of the atom with the most spin changed by up to 7% in a cell twice as large (5 centres, in SiC, AlN, Si₃N₄ and HfO₂), by up to 3% with a higher cutoff and finer grids (9 centres), and by under 1% when relaxed further (10). In the first two of those tests, weaker couplings changed by up to 11% and 6%. All of those were at the Γ point. For five more centres in smaller cells of InGaZnO₄, In₂O₃ and ZnO, three of them at a mean-value point, the higher cutoff and finer grids changed none by over 4%. In narrower gaps the spin reaches further, and the errors are larger: for Se⁺ in Si, in PBEsol, 512 sites on a mesh changed the nearest Si's coupling by about 20%, and a weaker one by over a factor of two. Each PAW file was tested on a few small radicals or free ions, against all-electron X2C in PySCF in the same functional, with the coupling's operator by our own code. Each isotope below has VASP's error in a for the worst test with s-like spin, and for the worst with pure p or d spin, whose a comes from polarisation alone, where there was such a test. Those errors are percentages of the all-electron HSE06 value, and a positive one lies on the side away from zero. With p or d spin, much of r²SCAN's and PBEsol's difference from HSE06 in a is this error in the core's treatment, so b and the atoms' spins compare the functionals more fairly. The field gradients weren't tested in that way. Quadrupole couplings of B, Zn, Ga, Ge and In may be somewhat off. Searching 61 defects again, with three times the random moves, found a lower state at 7 of their 183 stable charges (4%).", "definitions": "Couplings are for H = S·A·I, with the state's whole spin S, and include the sign of the isotope's magnetic moment. The isotropic part a is the contact term. The axial part b is half of the dipolar principal value of largest size, so an axial tensor has a + 2b along its axis and a − b across it. At g = 2, 28.0 MHz splits a line by 1 mT. Vzz is the electric field gradient's principal value of largest size, and η is |Vxx − Vyy|/|Vzz|. In the methods other than HSE06, b and Vzz are from the principal values whose axes lie nearest to HSE06's. An atom's spin is the net spin, in electrons, of all the space that is nearer to it than to any other atom, so a vacancy's is shared among its neighbours. The parts by angular momentum are those within its PAW sphere, which misses much of a diffuse orbital and can take in some of a neighbour's. Places are in Å from the defect's middle. They and the axes are in the Cartesian frame of the primitive cell below. A small v is a vacancy.", "structure_in_HSE06": {"in_words": "One Mg lies between the sites, with 4 O at 1.84 to 2.19 Å. One N lies 0.89 Å from a 2-fold site of O, with 1 O at 1.25 Å and 1 Si at 1.93 Å. A 4-fold site of Si is empty, 2.11 Å from the Mg and 1.45 Å from the N. Those two atoms are 3.49 Å apart.", "atoms_as_element_x_y_z_spin": ["Mg 0.87 1.64 0.13 0.00", "N -0.68 -1.45 -0.31 1.37", "O -1.10 -1.28 0.86 0.47", "O -0.87 1.40 -0.43 0.02", "O 1.56 0.04 0.73 0.01", "Si 0.65 -2.41 -1.33 0.04", "O 2.40 2.85 -0.80 0.00", "O 1.16 3.52 1.20 0.00", "O 1.43 -1.47 -2.34 0.00"]}, "spin_on_all_atoms_by_element": {"HSE06": {"Mg": 0.0, "N": 1.37, "O": 0.56, "Si": 0.06}, "DD-PBE0": {"Mg": 0.0, "N": 1.42, "O": 0.52, "Si": 0.06}, "r²SCAN": {"Mg": 0.0, "N": 1.36, "O": 0.58, "Si": 0.06}, "PBEsol": {"Mg": 0.0, "N": 1.28, "O": 0.64, "Si": 0.08}}, "isotopes": {"¹⁴N": {"I": "1", "γ/2π_MHz/T": 3.078, "Q_barn": 0.02044, "natural_abundance_percent": 99.632, "tests_on_radicals": {"with s-like spin": {"all_electron_a_in_HSE06_MHz": 127, "VASP's_error_percent": {"HSE06": 2, "r²SCAN": 13, "PBEsol": 5}}, "with pure p spin": {"all_electron_a_in_HSE06_MHz": 26.2, "VASP's_error_percent": {"HSE06": 6, "r²SCAN": 67, "PBEsol": 22}}, "VASP's_error_in_b_in_HSE06_percent": 3}}, "²⁵Mg": {"I": "5/2", "γ/2π_MHz/T": -2.608, "Q_barn": 0.199, "natural_abundance_percent": 10.0, "tests_on_radicals": {"with s-like spin": {"all_electron_a_in_HSE06_MHz": -177, "VASP's_error_percent": {"HSE06": 0, "r²SCAN": -6, "PBEsol": 0}}, "VASP's_error_in_b_in_HSE06_percent": 1}}, "¹⁷O": {"I": "5/2", "γ/2π_MHz/T": -5.774, "Q_barn": -0.0256, "natural_abundance_percent": 0.038, "tests_on_radicals": {"with s-like spin": {"all_electron_a_in_HSE06_MHz": -275, "VASP's_error_percent": {"HSE06": 3, "r²SCAN": 15, "PBEsol": 6}}, "with pure p spin": {"all_electron_a_in_HSE06_MHz": -58.8, "VASP's_error_percent": {"HSE06": 5, "r²SCAN": 69, "PBEsol": 19}}, "VASP's_error_in_b_in_HSE06_percent": 2}}, "²⁹Si": {"I": "1/2", "γ/2π_MHz/T": -8.465, "natural_abundance_percent": 4.6832, "tests_on_radicals": {"with s-like spin": {"all_electron_a_in_HSE06_MHz": -416, "VASP's_error_percent": {"HSE06": 1, "r²SCAN": -5, "PBEsol": 2}}, "with pure p spin": {"all_electron_a_in_HSE06_MHz": -145, "VASP's_error_percent": {"HSE06": 3, "r²SCAN": -15, "PBEsol": 8}}, "VASP's_error_in_b_in_HSE06_percent": -1}}}, "about_the_shells": "No symmetry was imposed on the runs. The approximate point group has those of the crystal's operations that keep the nearby atoms within 0.07 Å (0.2 Å in a flexible network, if its bonds match), and the main spins and their couplings within 15%, in HSE06 or on a mesh if one was run. Spins and tensors are averaged over it, since the supercell and its k-point often have less symmetry than the defect. Where they split like nuclei by more than that, the group found is too low. A shell is the nuclei of one element that lie about as far from the defect's middle and whose principal values match within about 5% of the largest, by symmetry or by chance. Its values are their mean, and its place, neighbours and axis are those of one of them. Only the defect's own atoms, those with the most spin and the most strongly coupled are given, and none that lies nearly as close to the defect's image in the next cell. The values are for one frozen structure, whose spin can be gathered on fewer atoms than ESR finds. A real centre that hops or tunnels between like distortions shows their average, and one on another of the host's sites may differ.", "approximate_point_group": "C1", "shells": [{"nucleus": "¹⁴N", "count": 1, "role": "the defect's own and the one with the most spin in HSE06", "place_Å": "-0.68 -1.45 -0.31", "neighbours": "1 O at 1.25 Å and 1 Si at 1.93 Å", "spin_on_each_atom": {"HSE06": 1.375, "DD-PBE0": 1.423, "r²SCAN": 1.359, "PBEsol": 1.281}, "spin_in_its_sphere_in_HSE06": {"s": 0.051, "p": 0.925}, "isotropic_a_MHz": {"HSE06": 48.7, "DD-PBE0": 57.4, "r²SCAN": 65.5, "PBEsol": 35.6}, "core's_part_of_a_in_HSE06_MHz": -37.1, "axial_b_MHz": {"HSE06": -19.5, "DD-PBE0": -20.3, "r²SCAN": -19.6, "PBEsol": -17.6}, "principal_values_in_HSE06_MHz": [71.1, 65.4, 9.67], "axis_of_b_in_HSE06": "-0.48 0.26 0.84", "quadrupole_coupling_eQVzz/h_MHz": {"HSE06": 2.84, "DD-PBE0": 2.69, "r²SCAN": 3.06, "PBEsol": 3.07}, "η_in_HSE06": 0.55}, {"nucleus": "²⁵Mg", "count": 1, "role": "the defect's own", "place_Å": "0.87 1.64 0.13", "from_the_nearest_atom_with_the_most_spin_Å": 3.49, "neighbours": "4 O at 1.84 to 2.19 Å", "spin_on_each_atom": {"HSE06": 0.0, "DD-PBE0": 0.0, "r²SCAN": 0.0, "PBEsol": 0.0}, "isotropic_a_MHz": {"HSE06": 0.1, "DD-PBE0": 0.08, "r²SCAN": 0.13, "PBEsol": 0.17}, "axial_b_MHz": {"HSE06": -0.1, "DD-PBE0": -0.1, "r²SCAN": -0.1, "PBEsol": -0.1}, "principal_values_in_HSE06_MHz": [0.21, 0.2, -0.11], "axis_of_b_in_HSE06": "0.47 0.88 0.07", "quadrupole_coupling_eQVzz/h_MHz": {"HSE06": 22.3, "DD-PBE0": 22.3, "r²SCAN": 22.3, "PBEsol": 21.1}, "η_in_HSE06": 0.78}, {"nucleus": "¹⁷O", "count": 1, "place_Å": "-1.10 -1.28 0.86", "from_the_nearest_atom_with_the_most_spin_Å": 1.25, "neighbours": "1 N at 1.25 Å and 1 Si at 1.83 Å", "spin_on_each_atom": {"HSE06": 0.473, "DD-PBE0": 0.452, "r²SCAN": 0.473, "PBEsol": 0.49}, "spin_in_its_sphere_in_HSE06": {"s": 0.009, "p": 0.368}, "isotropic_a_MHz": {"HSE06": -27.1, "DD-PBE0": -34.1, "r²SCAN": -38.5, "PBEsol": -13.7}, "core's_part_of_a_in_HSE06_MHz": 34.8, "axial_b_MHz": {"HSE06": 21.9, "DD-PBE0": 21.8, "r²SCAN": 22.0, "PBEsol": 21.3}, "principal_values_in_HSE06_MHz": [-51.5, -46.6, 16.8], "axis_of_b_in_HSE06": "-0.56 0.29 0.77", "quadrupole_coupling_eQVzz/h_MHz": {"HSE06": -10.9, "DD-PBE0": -11.3, "r²SCAN": -10.9, "PBEsol": -10.2}, "η_in_HSE06": 0.3}, {"nucleus": "²⁹Si", "count": 1, "place_Å": "0.65 -2.41 -1.33", "from_the_nearest_atom_with_the_most_spin_Å": 1.93, "neighbours": "3 O at 1.59 to 1.60 Å and 1 N at 1.93 Å", "spin_on_each_atom": {"HSE06": 0.038, "DD-PBE0": 0.034, "r²SCAN": 0.033, "PBEsol": 0.045}, "spin_in_its_sphere_in_HSE06": {"s": 0.004, "p": 0.007, "d": 0.008}, "isotropic_a_MHz": {"HSE06": -19.3, "DD-PBE0": -15.0, "r²SCAN": -18.1, "PBEsol": -26.5}, "axial_b_MHz": {"HSE06": -2.74, "DD-PBE0": -2.6, "r²SCAN": -2.46, "PBEsol": -2.81}, "principal_values_in_HSE06_MHz": [-24.8, -17.2, -15.8], "axis_of_b_in_HSE06": "-0.58 0.39 0.71"}, {"nucleus": "²⁹Si", "count": 1, "place_Å": "-2.54 -0.65 1.79", "from_the_nearest_atom_with_the_most_spin_Å": 2.92, "neighbours": "4 O at 1.59 to 1.83 Å", "spin_on_each_atom": {"HSE06": 0.021, "DD-PBE0": 0.018, "r²SCAN": 0.021, "PBEsol": 0.027}, "spin_in_its_sphere_in_HSE06": {"s": 0.003, "p": 0.006, "d": 0.005}, "isotropic_a_MHz": {"HSE06": -14.6, "DD-PBE0": -12.1, "r²SCAN": -16.0, "PBEsol": -19.6}, "axial_b_MHz": {"HSE06": -1.87, "DD-PBE0": -1.74, "r²SCAN": -1.85, "PBEsol": -2.01}, "principal_values_in_HSE06_MHz": [-18.4, -13.1, -12.4], "axis_of_b_in_HSE06": "-0.64 0.26 0.72"}, {"nucleus": "¹⁷O", "count": 1, "place_Å": "1.61 -3.04 -0.23", "from_the_nearest_atom_with_the_most_spin_Å": 2.79, "neighbours": "2 Si at 1.59 to 1.63 Å", "spin_on_each_atom": {"HSE06": 0.022, "DD-PBE0": 0.02, "r²SCAN": 0.025, "PBEsol": 0.029}, "spin_in_its_sphere_in_HSE06": {"s": 0.002, "p": 0.018}, "isotropic_a_MHz": {"HSE06": -7.87, "DD-PBE0": -7.66, "r²SCAN": -8.72, "PBEsol": -8.11}, "core's_part_of_a_in_HSE06_MHz": 1.42, "axial_b_MHz": {"HSE06": -2.03, "DD-PBE0": -1.87, "r²SCAN": -2.29, "PBEsol": -2.34}, "principal_values_in_HSE06_MHz": [-11.9, -6.06, -5.63], "axis_of_b_in_HSE06": "0.86 -0.45 -0.22", "quadrupole_coupling_eQVzz/h_MHz": {"HSE06": -5.73, "DD-PBE0": -5.84, "r²SCAN": -5.46, "PBEsol": -5.37}, "η_in_HSE06": 0.11}, {"nucleus": "¹⁷O", "count": 1, "place_Å": "-0.15 -3.50 -2.18", "from_the_nearest_atom_with_the_most_spin_Å": 2.82, "neighbours": "2 Si at 1.60 to 1.64 Å", "spin_on_each_atom": {"HSE06": 0.009, "DD-PBE0": 0.007, "r²SCAN": 0.009, "PBEsol": 0.012}, "spin_in_its_sphere_in_HSE06": {"s": 0.001, "p": 0.006}, "isotropic_a_MHz": {"HSE06": -3.74, "DD-PBE0": -3.27, "r²SCAN": -4.0, "PBEsol": -4.56}, "core's_part_of_a_in_HSE06_MHz": 0.43, "axial_b_MHz": {"HSE06": -0.81, "DD-PBE0": -0.76, "r²SCAN": -0.88, "PBEsol": -0.9}, "principal_values_in_HSE06_MHz": [-5.36, -3.09, -2.78], "axis_of_b_in_HSE06": "-0.44 0.43 0.79", "quadrupole_coupling_eQVzz/h_MHz": {"HSE06": -6.19, "DD-PBE0": -6.3, "r²SCAN": -5.93, "PBEsol": -5.86}, "η_in_HSE06": 0.23}, {"nucleus": "¹⁷O", "count": 1, "place_Å": "-0.87 1.40 -0.43", "from_the_nearest_atom_with_the_most_spin_Å": 2.86, "neighbours": "1 Si at 1.57 Å and 1 Mg at 1.84 Å", "spin_on_each_atom": {"HSE06": 0.016, "DD-PBE0": 0.011, "r²SCAN": 0.022, "PBEsol": 0.033}, "spin_in_its_sphere_in_HSE06": {"p": 0.013}, "isotropic_a_MHz": {"HSE06": -1.07, "DD-PBE0": -0.99, "r²SCAN": -2.0, "PBEsol": -1.16}, "core's_part_of_a_in_HSE06_MHz": 1.07, "axial_b_MHz": {"HSE06": -1.53, "DD-PBE0": -1.23, "r²SCAN": -2.08, "PBEsol": -2.69}, "principal_values_in_HSE06_MHz": [-4.12, 0.6, 0.32], "axis_of_b_in_HSE06": "-0.23 0.91 0.33", "quadrupole_coupling_eQVzz/h_MHz": {"HSE06": -2.5, "DD-PBE0": -2.58, "r²SCAN": -2.18, "PBEsol": -2.18}, "η_in_HSE06": 0.29}], "zero_field_splitting": {"about": "It's for H = D(Sz² − S(S+1)/3) + E(Sx² − Sy²), and has only the electrons' magnetic dipole interaction, in one spin-polarised determinant. That leaves out spin–orbit coupling, which matters beside heavier atoms, or where two spins share one atom or a diatomic. It isn't corrected for spin contamination, which can change it by tens of per cent. A D or an E under about 150 MHz can be wholly the supercell's, and where E is near D/3, D's sign means little. Unless symmetry makes it zero, a small E beside a large D is rough, and is given only as a bound. It missed its check against 8 measured centres in diamond, SiC and h-BN: HSE06's median error in D's size was 42%, with 6 too large, and PBEsol's was 23%.", "D_MHz": {"HSE06": 40392, "DD-PBE0": 43688, "r²SCAN": 41167, "PBEsol": 33377}, "size_of_E_MHz": {"HSE06": "under 620", "DD-PBE0": "under 680", "r²SCAN": "under 640", "PBEsol": "under 540"}, "axis_in_HSE06": "-0.48 0.27 0.83"}, "agreement_between_methods": {"about": "Each is against HSE06. The overlap is 1 − Σ|s − s′|/Σ(|s| + |s′|) over all atoms, and is 1 where their spins are the same. The counts and the mean are over the shells above that have a principal value of 5 MHz or more in HSE06, and the mean is of the changes' sizes, in the principal value whose axis lies nearest to that of HSE06's largest.", "DD-PBE0": {"overlap_of_the_atoms'_spins": 0.98, "shells_with_the_same_sign_of_a": "6 of 6", "same_strongest_shell": true, "mean_change_in_the_largest_principal_value_percent": 13}, "r²SCAN": {"overlap_of_the_atoms'_spins": 0.99, "shells_with_the_same_sign_of_a": "6 of 6", "same_strongest_shell": true, "mean_change_in_the_largest_principal_value_percent": 13}, "PBEsol": {"overlap_of_the_atoms'_spins": 0.95, "shells_with_the_same_sign_of_a": "6 of 6", "same_strongest_shell": true, "mean_change_in_the_largest_principal_value_percent": 22}}, "host_crystal": {"space_group": "P3_221", "primitive_cell_Å": ["4.9192 0.0000 0.0000", "-2.4596 4.2602 0.0000", "0.0000 0.0000 5.4160"], "supercell_matrix": [[-2, 1, 0], [-2, -3, 0], [2, 1, 2]], "nearest_image_Å": 13}, "run_times": ["a rough start in PBEsol or PBEsol+U, an HSE06 relaxation, and the couplings in HSE06 and then in the three other methods, in VASP (144 atoms): 7,888 s on 16 vCPUs (AMD EPYC)."]}